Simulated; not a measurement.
{"formula": "PtGeO4", "space_group": "C2/m", "property": "Seebeck coefficient against doping and temperature", "of": {"carriers": "electrons"}, "method": {"name": "Boltzmann equation at a constant relaxation time, on r²SCAN's bands with spin–orbit coupling and without rVV10", "program": "The DFT code and BoltzTraP2 26.3.1", "known_error": "In our only tests with gaps over 1 eV in r²SCAN, on three oxides and TiCoSb, whose gaps reach 2.2 eV, it fell short of all 14 measured coefficients, typically by a third."}, "notes": ["BoltzTraP2 interpolated the bands from 486 k-points that symmetry leaves distinct, and misses further points near the edges by about 1 meV.", "Each mass is that of one parabolic band with as many electrons and the same conductivity or Seebeck coefficient.", "The values without an axis are for grains of all orientations side by side. In so low a symmetry the axes are the conductivity's principal ones, which are found anew at each doping and temperature.", "While one sign of carrier conducts, the coefficient depends on how the relaxation time changes with energy, and not on its length. The second set of values has scattering in proportion to the density of states, which in doped crystals missed measurements by more, nearly always falling short, and sometimes had the wrong sign.", "Doping only moves the Fermi level in the static crystal's bands, which is crude at 10²¹ per cm³. Phonon drag and polarons are left out, and whether the crystal can be so doped or so heated isn't calculated.", "The remaining notes are on the crystal's structure and ground state.", "In our tests on compounds of Rh, Ir, Pd, Pt or Au with oxygen or a halogen, the gap in r²SCAN+rVV10 was typically 30 to 50% narrower than HSE06's, which may itself be too wide."], "values": {"net_doping_per_cm3": [1e+18, 1e+19, 1e+20, 1e+21], "seebeck_coefficient_microvolt_per_K": {"300 K": [-483, -288, -118, -59], "600 K": [-586, -390, -206, -112], "900 K": [-672, -475, -287, -154]}, "seebeck_coefficient_with_scattering_by_density_of_states_microvolt_per_K": {"300 K": [-428, -236, -77, 26], "600 K": [-518, -321, -136, 2], "900 K": [-575, -378, -186, -30]}, "seebeck_coefficient_by_axis_microvolt_per_K": {"best conducting": {"300 K": [-483, -288, -118, -55], "600 K": [-587, -390, -206, -105], "900 K": [-669, -471, -283, -146]}, "second": {"300 K": [-482, -287, -117, -68], "600 K": [-588, -392, -210, -124], "900 K": [-683, -486, -299, -170]}, "third": {"300 K": [-480, -285, -114, -62], "600 K": [-580, -383, -200, -116], "900 K": [-668, -470, -283, -157]}}, "conductivity_over_relaxation_time_1e18_per_ohm_m_s": {"300 K": [0.038, 0.37, 3.6, 27], "600 K": [0.034, 0.34, 3.3, 26], "900 K": [0.03, 0.3, 2.9, 23]}, "conductivity_over_relaxation_time_by_axis_1e18_per_ohm_m_s": {"best conducting": {"300 K": [0.071, 0.71, 6.8, 51], "600 K": [0.065, 0.65, 6.2, 48], "900 K": [0.056, 0.56, 5.4, 43]}, "second": {"300 K": [0.03, 0.3, 2.8, 22], "600 K": [0.027, 0.27, 2.6, 22], "900 K": [0.024, 0.24, 2.4, 21]}, "third": {"300 K": [0.012, 0.12, 1.1, 7.1], "600 K": [0.01, 0.1, 0.97, 7.1], "900 K": [0.0087, 0.087, 0.83, 6.6]}}, "fermi_level_above_the_conduction_band_bottom_eV": {"300 K": [-0.08, -0.02, 0.08, 0.3], "600 K": [-0.22, -0.1, 0.04, 0.26], "900 K": [-0.39, -0.21, -0.02, 0.22]}, "conductivity_mass_in_electron_masses": {"300 K": [0.75, 0.75, 0.79, 1.1], "600 K": [0.82, 0.83, 0.86, 1.1], "900 K": [0.95, 0.95, 0.98, 1.2]}, "seebeck_mass_in_electron_masses": {"300 K": [0.92, 0.92, 0.95, 2.0], "600 K": [1.0, 1.0, 1.1, 2.1], "900 K": [1.3, 1.3, 1.4, 2.1]}, "highest_power_factor_over_relaxation_time_1e10_W_per_m_K2_s": {"300 K": 9.3, "600 K": 32, "900 K": 56}, "doping_at_that_power_factor_per_cm3": {"300 K": 1e+21, "600 K": 1e+21, "900 K": 1e+21}, "seebeck_coefficient_at_that_power_factor_microvolt_per_K": {"300 K": -59, "600 K": -112, "900 K": -154}, "with_a_coefficient_of_at_least_100_microvolt_per_K": {"highest_power_factor_over_relaxation_time_1e10_W_per_m_K2_s": {"300 K": 5.0}, "doping_at_that_power_factor_per_cm3": {"300 K": 8e+19}, "seebeck_coefficient_at_that_power_factor_microvolt_per_K": {"300 K": -132}}, "gap_of_these_bands_eV": 2.27}, "structure": {"cell": {"a": 10.161, "b": 2.978, "c": 5.186, "beta": 121.25}, "sites": [["Pt", "2a", 0, 0, 0], ["Ge", "2d", 0, 0.5, 0.5], ["O", "4i", 0.1098, 0, 0.4546], ["O", "4i", 0.3899, 0, 0.0705]], "relaxed_in": "r²SCAN+rVV10", "starting_structure": "a calculated one from the Alexandria database"}, "ground_state": {"method": "r²SCAN+rVV10", "program": "dft", "energy_above_hull_meV_per_atom": 119, "magnetic_order": "none"}, "notes_on_the_results": {"notes": ["The bands have a gap of 2.27 eV, against a gap of 2.23 eV without spin–orbit coupling.", "Within 0.3 eV of their bottom, the conduction bands have minima at the zone-boundary point k = (0, 0, 0.5) (one valley) and at a point near k = (1.07, 0.28, −0.25) (4 valleys, 0.29 eV higher). Here k is in the reciprocal axes of the conventional cell. Valleys with a barrier of under 15 meV between them count as one.", "The highest power factor is sought among the dopings of 10¹⁷ to 10²¹ per cm³ that give the coefficient the carriers' own sign, and leave the Fermi level within 0.5 eV of the gap. At 300, 600 and 900 K it is still rising at one of those limits. At 300 K its coefficient is under 100 μV/K in size, so the carriers' own conduction of heat would leave a poor thermoelectric."]}, "run_times": {"this_property": ["r²SCAN single point, 2 runs (6 atoms): 5 s (135 k-points) and 8 s (560 k-points) on 4 vCPUs (AMD EPYC).", "r²SCAN single point with band energies, 2 runs (6 atoms, 135 k-points): 6 s (bands at 15 k-points) and 10 s (bands at 216 k-points) on 4 vCPUs (AMD EPYC).", "r²SCAN+SOC single point with band energies, 3 runs (6 atoms, 135 k-points): from 5 s (bands at 62 k-points) to 7 s (bands at 311 k-points) on 16 vCPUs (AMD EPYC), summing to 18 s.", "BoltzTraP2, band interpolation and Boltzmann transport (6 atoms, 5 bands, 486 irreducible k-points): 12 s on 4 vCPUs (AMD EPYC).", "BoltzTraP2, band interpolation and search for valleys (6 atoms, 5 bands, 486 irreducible k-points): 8 s on 4 vCPUs (AMD EPYC).", "Together these used 8.1 vCPU-minutes."]}}